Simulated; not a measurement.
{"formula": "KMoBr6", "space_group": "C2/c", "property": "relaxed structure and formation energy", "method": {"name": "r²SCAN+U+rVV10 (U = 2.7 eV on Mo)", "program": "dft", "known_error": "On oxides and halides with a U in our tests, it missed measured formation enthalpies by 0.03 eV per atom and volumes by 2% on average. Its competing phases and elements may have used any of our builds. Put on one zero, their energies agreed within 0.13 meV per atom in nine of ten, but about one magnetic run in fifty ended in another state."}, "notes": ["A learned potential took the relaxation's first steps, and DFT finished it. No distortion of lower symmetry was looked for, except any that an order of spins or orbitals brings, so the crystal may be unstable against one.", "The hull is built from a list of measured and predicted phases of these elements, in the same method. Most of those were relaxed by a learned potential and then loosely by DFT, which in a few left the potential's cell as it was.", "The energies of the metals with a U, and of O₂, F₂ and Cl₂, each have a shift that is fitted to measured formation enthalpies.", "A label such as Br1 counts that element's sites, in the structure's order.", "The formation energy is relative to bcc K, Mo's fitted energy and solid Br₂.", "Our list of phases has no other structure of this formula, so none was compared.", "r²SCAN+U+rVV10 can choose the wrong magnetic order, or give one to a crystal that really has none."], "caution": "Some of these results are doubtful; see the notes after them.", "structure": {"cell": {"a": 9.834, "b": 8.652, "c": 11.628, "beta": 96.54}, "sites": [["K", "4e", 0, 0.5095, 0.25], ["Mo", "4c", 0.25, 0.25, 0], ["Br", "8f", 0.0176, 0.1679, 0.915], ["Br", "8f", 0.1752, 0.469, 0.5081], ["Br", "8f", 0.1854, 0.1987, 0.2017]], "relaxed_in": "r²SCAN+U+rVV10 (U = 2.7 eV on Mo)", "before_relaxation": {"source": "a calculated one from the Alexandria database", "space_group": "C2/c", "cell": {"a": 10.397, "b": 9.461, "c": 11.544, "beta": 93.41}, "sites": [["K", "4e", 0, 0.5195, 0.25], ["Mo", "4c", 0.25, 0.25, 0], ["Br", "8f", 0.0258, 0.1823, 0.9335], ["Br", "8f", 0.1855, 0.4915, 0.5047], ["Br", "8f", 0.194, 0.2205, 0.2089]]}}, "values": {"formation_energy_eV_per_atom": -0.859, "energy_above_hull_meV_per_atom": 106, "band_gap_eV": 0.0, "states_at_fermi_level_per_eV_per_atom": 0.09, "unenhanced_sommerfeld_coefficient_mJ_per_K2_per_mol_of_atoms": 0.21, "density_g_per_cm3": 4.15, "volume_Å3_per_atom": 30.71, "magnetic_order": "ferromagnetic", "kind_of_order_is_decided_in_this_method": false, "net_moment_μB_per_formula_unit": 1.0, "dimensions_of_bonding": 3, "is_polar": false, "nearest_neighbours_Å": {"Mo–Br": 2.49, "K–Br": 3.3}, "neighbours": {"K": "10 Br at 3.30 to 3.49 Å", "Mo": "6 Br (2 at 2.49 and 4 at 2.54 Å) [MoBr₆ octahedron]", "Br1": "1 Mo at 2.49 Å and 1 K at 3.38 Å", "Br2": "1 Mo at 2.54 Å and 2 K at 3.30 and 3.47 Å", "Br3": "1 Mo at 2.54 Å and 2 K at 3.33 and 3.49 Å"}, "lowest_mixture_of_other_formulas": [{"formula": "KBr3", "space_group": "Pnma", "share_of_atoms": 0.5, "formation_energy_eV_per_atom": -1.036, "structure_is_by_analogy": true}, {"formula": "MoBr3", "space_group": "R-3", "share_of_atoms": 0.5, "formation_energy_eV_per_atom": -0.895, "structure_is_by_analogy": true}], "energy_above_that_mixture_meV_per_atom": 106}, "notes_on_the_results": {"notes": ["The states at the Fermi level are averaged over about 0.1 eV. Its bands overlap so little that this average may be what gives it most of them, so they and the Sommerfeld coefficient are only rough.", "The magnetic order is undecided, since the lowest states are too close to rank with confidence.", "Occupations of the d shells' natural orbitals, out of 1 for each spin, with U = 2.7 eV on Mo: Mo, majority 0.99, 0.69, 0.52, 0.48, 0.43 and minority 0.44, 0.43, 0.22, 0.20, 0.16.", "The electrons with a U may settle in several states, and this is the lowest that a search found in this cell.", "Any gap is under 0.05 eV, as the valence and conduction bands touch or nearly do.", "The crystal comes out as a metal with its U, which suits insulators: a U favours moments, and an order of charges or orbitals that would open a gap can be missed."]}, "run_times": {"relaxation_and_ground_state": ["The learned potential PET-MAD, first guess at the structure, which DFT may not use (16 atoms): 11 s on 4 vCPUs (Intel Xeon).", "r²SCAN+U+rVV10 single point, 11 runs (16 atoms, spin-polarised): from 19 s (16 k-points, light settings) to 33 s (18 k-points) on 4 vCPUs, summing to 4.5 min.", "r²SCAN+U+rVV10 single point, 24 runs: from 4 s (16 atoms, 48 k-points, light settings) to 94 s (32 atoms, 100 k-points, spin-polarised) on 16 vCPUs, summing to 11 min.", "r²SCAN+U+rVV10 search for the lowest filling of the orbitals, 2 runs (16 atoms, 9 k-points, spin-polarised, light settings): 64 s to 7.5 min each on 4 vCPUs (Intel Xeon).", "r²SCAN+U+rVV10 relaxation, 3 runs (spin-polarised): from 27 s (16 atoms, 48 k-points, 8 steps) to 44 s (16 atoms, 96 k-points, 6 steps) on 16 vCPUs, summing to 1.8 min.", "r²SCAN+U+rVV10 single point with band energies, 5 runs (16 atoms, 200 k-points, spin-polarised): from 24 s to 42 s (both of those: bands at 30 k-points) on 16 vCPUs, summing to 2.6 min.", "Together these used 4.9 vCPU-hours."]}}